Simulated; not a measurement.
{"formula": "Y5S4", "space_group": "R-3m", "property": "electric field gradients and quadrupole couplings", "method": {"name": "r²SCAN", "program": "dft", "known_error": "These runs use the DFT code's usual PAW data, as the ground state did."}, "notes": ["The gradients are for atoms at rest. Vzz is the tensor's principal value of largest size. A coupling is the size of eQVzz/h, for the isotope's tabulated quadrupole moment Q (Stone, IAEA, INDC(NDS)-0833, 2021). A site's number counts its element's sites in the structure's order.", "The gradients are those of the magnetic state, whose order, uneven filling of the orbitals or slight distortion can give a site a gradient or an asymmetry that the structure's symmetry forbids. Where it makes a site's atoms differ, the largest is given. An NQR line leaves out the hyperfine field of that order, which would split it."], "caution": "Some of these results are doubtful; see the notes after them.", "structure": {"cell": {"a": 3.855, "c": 47.854}, "sites": [["Y", "3a", 0, 0, 0], ["Y", "6c", 0, 0, 0.1971], ["Y", "6c", 0, 0, 0.4019], ["S", "6c", 0, 0, 0.1018], ["S", "6c", 0, 0, 0.2993]], "relaxed_in": "r²SCAN", "starting_structure": "a calculated one, made by putting other elements into a structure from the Materials Project or the Crystallography Open Database and relaxing it with the learned potential PET-OMat"}, "values": {"sites": {"Y1": {"Vzz_1e21_V_per_m2": -0.77, "asymmetry": 0.0}, "Y2": {"Vzz_1e21_V_per_m2": -2.4, "asymmetry": 0.0}, "Y3": {"Vzz_1e21_V_per_m2": -0.37, "asymmetry": 0.0}, "S1": {"Vzz_1e21_V_per_m2": 0.45, "asymmetry": 0.0, "Vzz_axis": "along c", "isotope": "33S", "quadrupole_coupling_size_MHz": 0.756, "highest_NQR_line_MHz": 0.378}, "S2": {"Vzz_1e21_V_per_m2": 0.45, "asymmetry": 0.0, "Vzz_axis": "along c", "isotope": "33S", "quadrupole_coupling_size_MHz": 0.75, "highest_NQR_line_MHz": 0.375}}}, "ground_state": {"method": "r²SCAN", "program": "dft", "energy_above_hull_meV_per_atom": 24, "magnetic_order": "ferromagnetic", "kind_of_order_is_decided_in_this_method": false}, "notes_on_the_results": {"notes": ["At S1, a coarser mesh of k-points changes the gradient by 7%.", "By Löwdin's projections in the DFT code, S1's p orbital along the axis of Vzz holds 1.56 electrons, and the two across it 1.57 each on average; S2's p orbital along the axis of Vzz holds 1.57 electrons, and the two across it 1.58 each on average. These counts move charge from anions to cations, so they compare only between sites with like neighbours, and to about 0.03 electron. In our tests an imbalance of under 0.2 electron followed the gradient poorly.", "At Y1, Y2 and Y3, a coarser mesh of k-points may change the gradient by up to a quarter, or by 0.04 × 10²¹ V/m² where it is small.", "The remaining notes are on the crystal's structure and ground state.", "The magnetic order is undecided, since a rougher run with opposed spins, which are slight within the atomic spheres, ended near or below parallel spins and wasn't followed up. DFT often gives a metal weak moments that the real one lacks, so this one's may not be real."]}, "run_times": {"this_property": ["r²SCAN single point with electric field gradients (9 atoms, 1,936 k-points, spin-polarised): 1.8 min on 16 vCPUs (Intel Xeon).", "r²SCAN single point with electric field gradients on a coarser k-mesh as a check (9 atoms, 1,323 k-points, spin-polarised): 4.1 min on 4 vCPUs (Intel Xeon).", "r²SCAN single point, 2 runs (9 atoms, 578 k-points, spin-polarised): 27 to 32 s each on 16 vCPUs (AMD EPYC).", "Together these used 61 vCPU-minutes."]}}